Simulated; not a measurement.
{"material": "amorphous Al₁O₀.₆N₀.₆ on monolayer MoTe₂", "family": "amorphous insulators on monolayer channels", "design": {"channel": "MoTe2", "host": "Al", "guest": "Al", "share": 0.5, "nitrogen": 0.5}, "what": "one periodic stack of amorphous Al₁O₀.₆N₀.₆ and monolayer MoTe₂, with two interfaces", "formula": "Al84Mo12H8N52O52Te24", "method": "A stack is periodic, with one perfect trigonal prismatic sheet of 12 formula units between the two faces of a film of the insulator. The film was melted and quenched alone by the learned potential PET-MAD, with every mass set to 25 u, and four hydrogens on each face, which extra anions balance (two H₂O in an oxide). Restraints kept it within 21 Å, the anions apart, and each hydrogen on an anion near its face. That potential, with D3's dispersion, laid the sheet on the film and set the stack's height. Then r²SCAN+rVV10 relaxed its atoms for up to about eight steps at Γ, and r²SCAN at one other k-point lined up the sheet and the film's middle by the potentials at their atoms. The insulator's edges are medians over 6 cells of the glass alone, which PET-MAD quenched and r²SCAN relaxed. They are from PBE0 with 1/ε∞ of exact exchange, in one snapshot of PET-MAD's zero-point and 300 K vibrations. The sheet is cut from the 2H crystal, as r²SCAN+rVV10 relaxes that. Its edges are the free sheet's in HSE06, each moved as spin–orbit coupling moves r²SCAN's. The code is our DFT code, but for the crystal, the spin–orbit shifts and the glass's ε∞, which are VASP's.", "check_against_measurements": {"summary": "This method failed its check, against 20 barriers for holes by photoemission on MoS₂ and WS₂ of one or more layers. A change of insulator was 1.31 eV off (root mean square), where 0.5 was allowed and predicting no change gives 1.28. The values were 1.0 eV off, and the worst, one each of TiO₂ and ZnO, 2.5 eV. Three changes of channel on silica were 0.95 eV off, against 0.57. Six conduction edges by internal photoemission were from 0.4 eV too low to 1.4 eV too high. These figures are from before hydrogen was tethered to the anions in the melt. The channel's gap, which the barrier for electrons subtracts, is unchecked, as are the density, the permittivity and the bonds.", "properties": {}}, "caveats": ["The barriers rest on the dipoles of the film's faces, which the potential and the assumed amount of hydrogen set, and the standard errors leave that out. The potential feels no long-range field, and nothing keeps a film unpolarised. So a stack's barriers are for the film's middle, between faces whose own can differ by 2 eV. An insulator that is grown on a sheet may meet it quite differently, and its screening of the sheet's gap isn't included.", "A stack has a gap if r²SCAN gives it over 0.3 eV at its one k-point. The others are averaged in, and the mean is unsound if they are the majority.", "By our own rule, a cell is partly crystallised if its cations' strongest Bragg peak is over half a perfect crystal's. Glassy ones have 0.15 to 0.4 of it, and some lie between.", "The hybrid's gaps of these glasses can miss those of real films by about 2 eV either way. Silica's is 9.9 eV against a measured 8.9 (Afanas'ev and Stesmans, 2000).", "The quick quench leaves defects in some films, such as molecules of water, or silicon with under four anions."], "this_stack": {"electron_barrier_ev": 0.942, "hole_barrier_ev": 2.38, "r2scan_gap_at_one_k_point_ev": 1.465}, "mean_of_all_stacks": {"electron_barrier_ev": 1.166, "hole_barrier_ev": 2.157, "percent_with_a_gap": 100.0}, "partly_crystallised": false, "strongest_bragg_peak_of_the_cations": 0.143, "closest_pair_across_without_hydrogen": {"atoms": "Te–O", "angstrom": 3.03}, "hydrogens_on_no_anion": 0, "oxygens_with_two_or_more_hydrogens": 0, "quench_ps": 14.7, "structure_from_learned_potential": {"lattice_angstrom": [[12.271, 0.0, 0.0], [-6.135, 10.627, 0.0], [0.0, 0.0, 26.445]], "sites_fractional": [["Mo", 0.1617, 0.6927, 0.0675], ["Te", 0.8288, 0.3591, 0.999], ["Te", 0.8292, 0.3608, 0.1355], ["Mo", 0.3301, 0.0273, 0.0673], ["Te", 0.9963, 0.6922, 0.9988], ["Te", 0.9946, 0.692, 0.1352], ["Mo", 0.1632, 0.1938, 0.0681], ["Te", 0.8287, 0.8579, 0.9992], ["Te", 0.8291, 0.8581, 0.1342], ["Mo", 0.3285, 0.5279, 0.069], ["Te", 0.9964, 0.1934, 1.0], ["Te", 0.9953, 0.1951, 0.1347], ["Mo", 0.4953, 0.8583, 0.0668], ["Te", 0.1628, 0.5269, 0.9997], ["Te", 0.1607, 0.5266, 0.1362], ["Mo", 0.4966, 0.3616, 0.0675], ["Te", 0.1639, 0.0276, 0.9992], ["Te", 0.1622, 0.0257, 0.1352], ["Mo", 0.6616, 0.6916, 0.0675], ["Te", 0.3282, 0.3637, 0.0016], ["Te", 0.3299, 0.3604, 0.1365], ["Mo", 0.8288, 0.0255, 0.0669], ["Te", 0.4937, 0.6905, 0.9999], ["Te", 0.4966, 0.6936, 0.136], ["Mo", 0.6637, 0.1935, 0.0677], ["Te", 0.3286, 0.8593, 0.9994], ["Te", 0.3295, 0.8597, 0.1348], ["Mo", 0.8286, 0.5261, 0.0669], ["Te", 0.4978, 0.1934, 0.9999], ["Te", 0.497, 0.195, 0.1354], ["Mo", 0.9965, 0.8591, 0.0667], ["Te", 0.6628, 0.527, 0.9985], ["Te", 0.6629, 0.526, 0.1359], ["Mo", 0.9954, 0.3611, 0.0671], ["Te", 0.662, 0.0259, 0.9992], ["Te", 0.6613, 0.0239, 0.1342], ["N", 0.04, 0.983, 0.7236], ["Al", 0.6787, 0.681, 0.4705], ["Al", 0.4228, 0.7821, 0.7821], ["Al", 0.0872, 0.0468, 0.573], ["N", 0.8968, 0.3512, 0.705], ["O", 0.2093, 0.5304, 0.7626], ["N", 0.1578, 0.5246, 0.6631], ["Al", 0.1367, 0.7186, 0.3046], ["O", 0.5635, 0.6124, 0.5194], ["Al", 0.6539, 0.4782, 0.7367], ["N", 0.571, 0.28, 0.4065], ["N", 0.2545, 0.2133, 0.7128], ["O", 0.9373, 0.652, 0.5197], ["O", 0.5393, 0.6197, 0.6151], ["N", 0.7997, 0.2714, 0.813], ["Al", 0.5153, 0.2516, 0.47], ["O", 0.2753, 0.7752, 0.6166], ["Al", 0.867, 0.6357, 0.6465], ["N", 0.5342, 0.1889, 0.5288], ["Al", 0.4654, 0.9108, 0.3909], ["Al", 0.7728, 0.3247, 0.7489], ["Al", 0.4828, 0.207, 0.7651], ["O", 0.3855, 0.7487, 0.7123], ["Al", 0.025, 0.5141, 0.6999], ["N", 0.4312, 0.3296, 0.4973], ["Al", 0.3082, 0.3494, 0.469], ["O", 0.4779, 0.6692, 0.7869], ["O", 0.7787, 0.0917, 0.7271], ["O", 0.0928, 0.6635, 0.4429], ["O", 0.7439, 0.1624, 0.2364], ["Al", 0.4172, 0.6633, 0.4573], ["Al", 0.5501, 0.3727, 0.8775], ["N", 0.5924, 0.9288, 0.7831], ["Al", 0.8049, 0.428, 0.8376], ["Al", 0.9358, 0.2224, 0.7171], ["O", 0.0484, 0.8889, 0.5551], ["O", 0.9511, 0.1706, 0.8678], ["Al", 0.6477, 0.2203, 0.2677], ["O", 0.4907, 0.9427, 0.5549], ["Al", 0.8389, 0.2342, 0.3464], ["O", 0.8345, 0.4576, 0.4279], ["Al", 0.181, 0.3936, 0.7959], ["N", 0.6698, 0.8548, 0.5836], ["O", 0.9494, 0.3817, 0.315], ["Al", 0.6053, 0.615, 0.3127], ["Al", 0.924, 0.8788, 0.4372], ["N", 0.391, 0.26, 0.8982], ["N", 0.6979, 0.5337, 0.343], ["N", 0.612, 0.1849, 0.7401], ["Al", 0.4453, 0.198, 0.3541], ["O", 0.5819, 0.7137, 0.4324], ["N", 0.4369, 0.3236, 0.6145], ["Al", 0.4049, 0.9663, 0.2995], ["O", 0.0915, 0.9073, 0.4528], ["Al", 0.2597, 0.9002, 0.7869], ["N", 0.4396, 0.0435, 0.3611], ["O", 0.5027, 0.0618, 0.2483], ["O", 0.7579, 0.4511, 0.7725], ["N", 0.0135, 0.2053, 0.6596], ["N", 0.8243, 0.8152, 0.4966], ["N", 0.2214, 0.8734, 0.7115], ["Al", 0.1217, 0.4417, 0.3259], ["Al", 0.574, 0.4751, 0.5186], ["Al", 0.6158, 0.3969, 0.6245], ["N", 0.2109, 0.6161, 0.3153], ["Al", 0.133, 0.6041, 0.8069], ["Al", 0.6888, 0.2484, 0.5619], ["N", 0.0268, 0.246, 0.7766], ["Al", 0.3437, 0.8081, 0.5535], ["N", 0.1665, 0.0649, 0.6329], ["O", 0.5396, 0.0324, 0.4459], ["Al", 0.3249, 0.2231, 0.8354], ["O", 0.9888, 0.77, 0.6756], ["Al", 0.3339, 0.1824, 0.6576], ["N", 0.251, 0.213, 0.2445], ["N", 0.7271, 0.1165, 0.5696], ["N", 0.9625, 0.3333, 0.5964], ["Al", 0.4023, 0.2207, 0.5536], ["N", 0.9425, 0.049, 0.2486], ["O", 0.3335, 0.2489, 0.351], ["O", 0.5045, 0.3403, 0.7224], ["Al", 0.5326, 0.7056, 0.5611], ["Al", 0.1744, 0.9419, 0.5113], ["Al", 0.695, 0.7567, 0.6318], ["Al", 0.6974, 0.6832, 0.8837], ["Al", 0.1285, 0.6166, 0.6151], ["N", 0.8475, 0.9501, 0.4024], ["O", 0.5052, 0.3091, 0.8161], ["Al", 0.1917, 0.6485, 0.3932], ["O", 0.0938, 0.4423, 0.8399], ["O", 0.4421, 0.8546, 0.3174], ["N", 0.294, 0.492, 0.4735], ["N", 0.6824, 0.2887, 0.6306], ["Al", 0.0454, 0.7563, 0.7387], ["N", 0.3636, 0.7335, 0.4076], ["Al", 0.8081, 0.5071, 0.4941], ["O", 0.1218, 0.4748, 0.393], ["Al", 0.1374, 0.388, 0.4417], ["Al", 0.4009, 0.4638, 0.6266], ["Al", 0.0745, 0.7831, 0.4112], ["Al", 0.9548, 0.2952, 0.8288], ["N", 0.6861, 0.5333, 0.4638], ["N", 0.3307, 0.3866, 0.802], ["Al", 0.7607, 0.0289, 0.4237], ["O", 0.8473, 0.7212, 0.8741], ["Al", 0.832, 0.1028, 0.2566], ["O", 0.5656, 0.5338, 0.8697], ["Al", 0.6576, 0.8056, 0.3736], ["N", 0.2825, 0.7686, 0.8097], ["Al", 0.0939, 0.6746, 0.5081], ["O", 0.7038, 0.4091, 0.8859], ["Al", 0.7964, 0.9413, 0.5319], ["N", 0.8556, 0.949, 0.8003], ["Al", 0.1786, 0.2195, 0.3676], ["Al", 0.6811, 0.1066, 0.7785], ["Al", 0.603, 0.0385, 0.5079], ["O", 0.4165, 0.1007, 0.6614], ["O", 0.0657, 0.0741, 0.3357], ["Al", 0.8594, 0.3712, 0.6376], ["N", 0.2599, 0.4299, 0.5897], ["Al", 0.8783, 0.8666, 0.7481], ["Al", 0.1028, 0.1629, 0.2752], ["Al", 0.2924, 0.579, 0.7051], ["N", 0.398, 0.7009, 0.5296], ["Al", 0.9944, 0.1006, 0.8141], ["O", 0.5189, 0.2521, 0.2951], ["N", 0.9566, 0.553, 0.6382], ["Al", 0.5723, 0.1381, 0.6714], ["Al", 0.1873, 0.0789, 0.7623], ["O", 0.2451, 0.8702, 0.2724], ["Al", 0.9011, 0.1623, 0.5928], ["N", 0.5487, 0.9696, 0.6651], ["O", 0.8156, 0.7228, 0.6055], ["Al", 0.3537, 0.8616, 0.6764], ["Al", 0.894, 0.9762, 0.3333], ["O", 0.1497, 0.1254, 0.8217], ["N", 0.5026, 0.4744, 0.2762], ["N", 0.6905, 0.8011, 0.7005], ["Al", 0.8562, 0.3339, 0.4537], ["O", 0.177, 0.7858, 0.3661], ["N", 0.1255, 0.571, 0.5467], ["N", 0.7906, 0.1949, 0.414], ["N", 0.1695, 0.259, 0.4317], ["Al", 0.48, 0.5336, 0.8151], ["Al", 0.3442, 0.343, 0.2889], ["N", 0.6477, 0.7977, 0.8778], ["O", 0.5164, 0.6817, 0.337], ["Al", 0.1215, 0.9261, 0.6741], ["O", 0.7113, 0.9824, 0.4872], ["Al", 0.8497, 0.6866, 0.3347], ["Al", 0.9793, 0.4119, 0.5381], ["Al", 0.8829, 0.4786, 0.288], ["N", 0.7655, 0.7846, 0.3231], ["N", 0.3282, 0.0797, 0.7886], ["Al", 0.6169, 0.4183, 0.2856], ["N", 0.4014, 0.5127, 0.6964], ["O", 0.6003, 0.5691, 0.766], ["Al", 0.896, 0.764, 0.5454], ["Al", 0.1144, 0.3715, 0.6287], ["O", 0.0057, 0.3612, 0.4784], ["O", 0.7104, 0.5244, 0.6725], ["N", 0.968, 0.5773, 0.8428], ["O", 0.6883, 0.201, 0.3308], ["O", 0.048, 0.6148, 0.7492], ["Al", 0.0974, 0.1271, 0.6813], ["O", 0.0947, 0.8332, 0.8021], ["N", 0.1741, 0.3245, 0.313], ["Al", 0.3701, 0.3687, 0.7342], ["Al", 0.6111, 0.9686, 0.6009], ["O", 0.6736, 0.4732, 0.5652], ["Al", 0.65, 0.9351, 0.7119], ["O", 0.2443, 0.0964, 0.5352], ["Al", 0.548, 0.6533, 0.7267], ["Al", 0.6132, 0.1529, 0.3926], ["Al", 0.2654, 0.5343, 0.5386], ["O", 0.8556, 0.1086, 0.3223], ["Al", 0.3825, 0.6997, 0.335], ["N", 0.7385, 0.3933, 0.255], ["N", 0.9479, 0.0599, 0.5602], ["N", 0.9654, 0.6461, 0.3017], ["Al", 0.6932, 0.4551, 0.4028], ["O", 0.2272, 0.8315, 0.5192], ["O", 0.6256, 0.9322, 0.3836], ["N", 0.8161, 0.3708, 0.5192], ["O", 0.8851, 0.7258, 0.7645], ["Al", 0.6987, 0.8914, 0.8217], ["Al", 0.9441, 0.7176, 0.8282], ["O", 0.9256, 0.759, 0.3949], ["H", 0.2226, 0.8951, 0.2414], ["H", 0.5366, 0.0194, 0.2285], ["H", 0.946, 0.001, 0.2179], ["H", 0.2854, 0.1609, 0.2293], ["H", 0.9511, 0.1602, 0.904], ["H", 0.5596, 0.7715, 0.8899], ["H", 0.9847, 0.5833, 0.881], ["H", 0.3404, 0.2417, 0.9301]]}, "structure_after_r2scan": {"lattice_angstrom": [[12.271, 0.0, 0.0], [-6.135, 10.627, 0.0], [0.0, 0.0, 26.445]], "sites_fractional": [["Mo", 0.1691, 0.7285, 0.0651], ["Te", 0.8378, 0.3947, 0.9971], ["Te", 0.8376, 0.398, 0.1347], ["Mo", 0.3363, 0.0627, 0.0652], ["Te", 0.0038, 0.7281, 0.9962], ["Te", 0.0015, 0.7277, 0.1328], ["Mo", 0.1717, 0.2291, 0.0665], ["Te", 0.8361, 0.8961, 0.9966], ["Te", 0.8348, 0.8922, 0.132], ["Mo", 0.3334, 0.5616, 0.0672], ["Te", 0.0042, 0.2299, 0.9995], ["Te", 0.0028, 0.2294, 0.1334], ["Mo", 0.5005, 0.8943, 0.0644], ["Te", 0.1695, 0.5624, 0.9975], ["Te", 0.1679, 0.5637, 0.1351], ["Mo", 0.5034, 0.3986, 0.0654], ["Te", 0.1697, 0.0627, 0.9971], ["Te", 0.1678, 0.0589, 0.1329], ["Mo", 0.6681, 0.7289, 0.0647], ["Te", 0.3351, 0.3989, 0.999], ["Te", 0.3369, 0.3956, 0.1353], ["Mo", 0.8348, 0.06, 0.0654], ["Te", 0.4976, 0.7258, 0.9981], ["Te", 0.5027, 0.7297, 0.1338], ["Mo", 0.674, 0.2301, 0.0667], ["Te", 0.3347, 0.8961, 0.9965], ["Te", 0.3351, 0.8955, 0.1325], ["Mo", 0.8358, 0.5616, 0.0643], ["Te", 0.508, 0.23, 0.9994], ["Te", 0.5042, 0.2309, 0.1336], ["Mo", 0.0024, 0.8941, 0.0642], ["Te", 0.67, 0.5655, 0.9962], ["Te", 0.6704, 0.5635, 0.1333], ["Mo", 0.0034, 0.3984, 0.0661], ["Te", 0.6697, 0.0624, 0.997], ["Te", 0.6668, 0.0572, 0.1323], ["N", 0.0395, 0.976, 0.724], ["Al", 0.6776, 0.6742, 0.47], ["Al", 0.4205, 0.7741, 0.7838], ["Al", 0.0863, 0.0403, 0.5733], ["N", 0.8941, 0.3429, 0.7055], ["O", 0.2063, 0.5218, 0.7634], ["N", 0.1558, 0.5173, 0.6635], ["Al", 0.1371, 0.7144, 0.3041], ["O", 0.5627, 0.6068, 0.5193], ["Al", 0.6526, 0.4715, 0.7371], ["N", 0.5716, 0.2752, 0.4067], ["N", 0.2528, 0.2072, 0.713], ["O", 0.9363, 0.645, 0.5202], ["O", 0.537, 0.6124, 0.6153], ["N", 0.7964, 0.2635, 0.8137], ["Al", 0.5145, 0.2445, 0.47], ["O", 0.2736, 0.7671, 0.6171], ["Al", 0.8664, 0.6295, 0.647], ["N", 0.5323, 0.1826, 0.5293], ["Al", 0.465, 0.905, 0.39], ["Al", 0.7696, 0.3162, 0.7495], ["Al", 0.4799, 0.199, 0.766], ["O", 0.3838, 0.7407, 0.7136], ["Al", 0.0227, 0.5059, 0.7005], ["N", 0.43, 0.3231, 0.4974], ["Al", 0.3052, 0.3412, 0.4696], ["O", 0.475, 0.6611, 0.7876], ["O", 0.7754, 0.0838, 0.7275], ["O", 0.0925, 0.6579, 0.4427], ["O", 0.7517, 0.1648, 0.2374], ["Al", 0.4165, 0.6573, 0.4569], ["Al", 0.5453, 0.365, 0.8785], ["N", 0.5904, 0.9202, 0.7843], ["Al", 0.8006, 0.4195, 0.8385], ["Al", 0.9329, 0.2139, 0.7177], ["O", 0.0473, 0.8824, 0.5551], ["O", 0.947, 0.1622, 0.8688], ["Al", 0.6499, 0.2175, 0.2679], ["O", 0.4896, 0.9362, 0.5547], ["Al", 0.8392, 0.2304, 0.3467], ["O", 0.834, 0.4519, 0.4282], ["Al", 0.1782, 0.3854, 0.7969], ["N", 0.6682, 0.8477, 0.5836], ["O", 0.9494, 0.3778, 0.3153], ["Al", 0.6063, 0.6119, 0.3121], ["Al", 0.9229, 0.873, 0.4364], ["N", 0.3851, 0.2565, 0.8992], ["N", 0.6974, 0.5294, 0.343], ["N", 0.6087, 0.1757, 0.7411], ["Al", 0.4453, 0.1937, 0.3544], ["O", 0.5813, 0.7075, 0.4321], ["N", 0.4354, 0.3175, 0.6147], ["Al", 0.4053, 0.9625, 0.2993], ["O", 0.0908, 0.9009, 0.4527], ["Al", 0.2567, 0.8927, 0.7881], ["N", 0.4392, 0.0389, 0.3615], ["O", 0.5066, 0.0588, 0.249], ["O", 0.7548, 0.4426, 0.773], ["N", 0.0113, 0.1982, 0.6601], ["N", 0.8235, 0.8088, 0.4962], ["N", 0.2203, 0.8649, 0.7125], ["Al", 0.122, 0.4366, 0.3256], ["Al", 0.5723, 0.4691, 0.5188], ["Al", 0.6144, 0.3902, 0.6247], ["N", 0.2114, 0.6117, 0.316], ["Al", 0.1305, 0.596, 0.808], ["Al", 0.6864, 0.2406, 0.5621], ["N", 0.0235, 0.2384, 0.7776], ["Al", 0.3424, 0.8023, 0.5538], ["N", 0.1662, 0.0581, 0.6332], ["O", 0.5403, 0.028, 0.4461], ["Al", 0.3215, 0.2171, 0.8361], ["O", 0.9893, 0.7637, 0.6758], ["Al", 0.3329, 0.1767, 0.658], ["N", 0.2525, 0.2075, 0.2453], ["N", 0.7253, 0.1092, 0.5699], ["N", 0.9604, 0.3258, 0.5966], ["Al", 0.4014, 0.2145, 0.5537], ["N", 0.9405, 0.0386, 0.2522], ["O", 0.3349, 0.2465, 0.3523], ["O", 0.5032, 0.3334, 0.7234], ["Al", 0.5305, 0.6983, 0.561], ["Al", 0.173, 0.9354, 0.5113], ["Al", 0.6924, 0.7492, 0.6319], ["Al", 0.6951, 0.6704, 0.888], ["Al", 0.1262, 0.6091, 0.6155], ["N", 0.8439, 0.9412, 0.4011], ["O", 0.5013, 0.2986, 0.8174], ["Al", 0.191, 0.6426, 0.3923], ["O", 0.0919, 0.4338, 0.8411], ["O", 0.4421, 0.8505, 0.3178], ["N", 0.2935, 0.4858, 0.4734], ["N", 0.6808, 0.2816, 0.6311], ["Al", 0.0449, 0.7485, 0.739], ["N", 0.3632, 0.728, 0.4074], ["Al", 0.8058, 0.4998, 0.4946], ["O", 0.1215, 0.4689, 0.3929], ["Al", 0.136, 0.3817, 0.4416], ["Al", 0.3987, 0.4565, 0.6267], ["Al", 0.0731, 0.7765, 0.4106], ["Al", 0.9519, 0.2874, 0.8302], ["N", 0.6843, 0.5263, 0.4641], ["N", 0.3283, 0.379, 0.8025], ["Al", 0.7606, 0.0234, 0.423], ["O", 0.8448, 0.7116, 0.8745], ["Al", 0.8371, 0.1025, 0.2576], ["O", 0.5619, 0.5248, 0.8703], ["Al", 0.6602, 0.8024, 0.3733], ["N", 0.28, 0.7611, 0.8111], ["Al", 0.0925, 0.6676, 0.5079], ["O", 0.6992, 0.4012, 0.8865], ["Al", 0.7952, 0.9338, 0.5314], ["N", 0.8529, 0.9413, 0.8009], ["Al", 0.1787, 0.2144, 0.3682], ["Al", 0.6789, 0.0983, 0.7798], ["Al", 0.603, 0.0309, 0.5076], ["O", 0.4159, 0.0961, 0.6614], ["O", 0.067, 0.0687, 0.3368], ["Al", 0.8578, 0.3639, 0.638], ["N", 0.2578, 0.4226, 0.5897], ["Al", 0.8792, 0.8597, 0.7496], ["Al", 0.1047, 0.1565, 0.2758], ["Al", 0.2895, 0.571, 0.7061], ["N", 0.3958, 0.6945, 0.5297], ["Al", 0.9911, 0.0928, 0.8153], ["O", 0.5196, 0.2479, 0.2958], ["N", 0.9549, 0.5451, 0.6389], ["Al", 0.5702, 0.1305, 0.672], ["Al", 0.1854, 0.0735, 0.7627], ["O", 0.2463, 0.8653, 0.2716], ["Al", 0.8985, 0.1546, 0.5928], ["N", 0.5457, 0.9611, 0.6656], ["O", 0.8147, 0.7166, 0.606], ["Al", 0.3517, 0.8527, 0.6773], ["Al", 0.8949, 0.971, 0.3314], ["O", 0.1466, 0.1188, 0.822], ["N", 0.5027, 0.4706, 0.2765], ["N", 0.6863, 0.793, 0.7006], ["Al", 0.8557, 0.3286, 0.4536], ["O", 0.177, 0.7814, 0.3657], ["N", 0.1235, 0.5638, 0.547], ["N", 0.7901, 0.1893, 0.4143], ["N", 0.1661, 0.2507, 0.4327], ["Al", 0.4783, 0.5271, 0.8161], ["Al", 0.3448, 0.3389, 0.289], ["N", 0.6471, 0.7867, 0.8795], ["O", 0.5179, 0.6789, 0.3368], ["Al", 0.1223, 0.9196, 0.6746], ["O", 0.7107, 0.9756, 0.4867], ["Al", 0.8496, 0.682, 0.3341], ["Al", 0.9768, 0.4044, 0.5383], ["Al", 0.8822, 0.4743, 0.288], ["N", 0.7655, 0.779, 0.3221], ["N", 0.3244, 0.0721, 0.7894], ["Al", 0.6156, 0.4135, 0.2857], ["N", 0.3979, 0.5045, 0.6967], ["O", 0.5965, 0.5604, 0.766], ["Al", 0.8948, 0.7575, 0.5455], ["Al", 0.1124, 0.3644, 0.629], ["O", 0.0051, 0.3562, 0.4787], ["O", 0.7094, 0.5179, 0.6729], ["N", 0.9652, 0.5682, 0.8434], ["O", 0.6885, 0.1959, 0.3311], ["O", 0.0453, 0.606, 0.7499], ["Al", 0.0957, 0.1196, 0.6813], ["O", 0.0918, 0.8243, 0.8027], ["N", 0.174, 0.3185, 0.3132], ["Al", 0.3688, 0.3622, 0.7349], ["Al", 0.6089, 0.9609, 0.601], ["O", 0.672, 0.4669, 0.5654], ["Al", 0.6471, 0.9267, 0.7129], ["O", 0.2431, 0.0901, 0.5351], ["Al", 0.5447, 0.6456, 0.7272], ["Al", 0.6129, 0.1472, 0.3924], ["Al", 0.2633, 0.5272, 0.5385], ["O", 0.8569, 0.1055, 0.3236], ["Al", 0.3833, 0.6954, 0.3346], ["N", 0.7377, 0.3899, 0.2553], ["N", 0.9458, 0.0521, 0.5606], ["N", 0.9653, 0.6416, 0.3019], ["Al", 0.6937, 0.4504, 0.4026], ["O", 0.2251, 0.8247, 0.5197], ["O", 0.625, 0.9271, 0.3835], ["N", 0.8136, 0.3628, 0.5194], ["O", 0.8837, 0.7174, 0.7643], ["Al", 0.696, 0.8806, 0.8234], ["Al", 0.9413, 0.709, 0.8285], ["O", 0.924, 0.7527, 0.3949], ["H", 0.236, 0.8794, 0.2364], ["H", 0.537, 0.0166, 0.2271], ["H", 0.9393, 0.9862, 0.2224], ["H", 0.2888, 0.1581, 0.2292], ["H", 0.9507, 0.1556, 0.9052], ["H", 0.5593, 0.7605, 0.8923], ["H", 0.9806, 0.5755, 0.8817], ["H", 0.3335, 0.2516, 0.9295]]}, "definitions": "The barrier for holes is the channel's valence edge less the insulator's, and that for electrons is the insulator's conduction edge less the channel's. By our own rule, the glass's valence edge passes over one filled level for every 20 anions, which in oxides usually puts it 0.2 to 0.7 eV under the highest, and with nitrogen can put it further. Its conduction edge passes over up to as many empty levels that are spread over fewer than ten atoms.", "run_times": ["r²SCAN and HSE06 on the channel in our DFT code, 2 runs (3 to 12 atoms): 17 to 235 s each on 16 vCPUs (AMD EPYC, Intel Xeon).", "melt, quench and vibrations of the glass with PET-MAD, 6 runs (132 atoms): 2,852 to 2,933 s each on 4 vCPUs (AMD EPYC).", "r²SCAN relaxation of the glass in our DFT code, 6 runs (132 atoms): 133 to 817 s each on 16 vCPUs (AMD EPYC, Intel Xeon).", "levels of the glass in our DFT code, once with HSE06 and twice with dielectric-dependent PBE0, 6 runs (132 atoms): 118 to 254 s each on 16 vCPUs (AMD EPYC, Intel Xeon).", "melt and quench of the film with PET-MAD, 16 runs (196 atoms): 1,277 to 6,641 s each on 4 vCPUs (AMD EPYC, Intel Xeon).", "relaxation of the sheet on the film with PET-MAD and D3, 16 runs (232 atoms): 444 to 1,303 s each on 4 vCPUs (AMD EPYC).", "r²SCAN+rVV10 relaxation of the stack in our DFT code, 16 runs (232 atoms): 84 to 193 s each on 16 vCPUs (AMD EPYC, Intel Xeon)."]}